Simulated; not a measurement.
{"formula": "Ti4Fe2Si5", "space_group": "Ibam", "property": "magnetic ground state among collinear orders", "method": {"name": "r²SCAN", "program": "dft", "known_error": "On metals of V to Ni other than oxides and halides in our tests, it told rightly whether a magnet has a net moment or is an antiferromagnet in 82 of 96, made strong magnets' net moments 14% too large on average, and gave moments to 13 of 22 that have no magnetic order. Its competing phases and elements may have used any of our builds. Put on one zero, their energies agreed within 0.13 meV per atom in nine of ten, but about one magnetic run in fifty ended in another state."}, "notes": ["The moments are spins alone, and a site's is that within a sphere whose radius is about 0.4 of its atom's shortest bond.", "A label such as Ti2 counts that element's sites, in the structure's order.", "r²SCAN puts the magnetic metals Cr, Fe and Co too low in energy beside many of their compounds, so one that has been made can seem unstable, most of all where that element is among its competing phases.", "Plain r²SCAN's moments in the antiferromagnetic metals that we tested were about right where the measured ones are large, but 1 to 2 μB too high where those are about 2 μB or less. Plain r²SCAN also gives moments, small or large, to many metals that have no magnetic order."], "caution": "Some of these results are doubtful; see the notes after them.", "structure": {"cell": {"a": 7.738, "b": 15.907, "c": 4.881}, "sites": [["Ti", "8j", 0.1097, 0.1409, 0], ["Ti", "8j", 0.2451, 0.4366, 0], ["Fe", "8g", 0, 0.3078, 0.25], ["Si", "4a", 0, 0, 0.25], ["Si", "8j", 0.0827, 0.5687, 0], ["Si", "8j", 0.2007, 0.7831, 0]], "relaxed_in": "r²SCAN", "starting_structure": "a calculated one from the Alexandria database"}, "values": {"magnetic_order": "antiferromagnetic", "kind_of_order_is_decided_in_this_method": true, "net_moment_μB_per_formula_unit": 0.0, "site_moments_μB": {"Ti2": [0.13, -0.13], "Fe": [2.35, -2.35]}, "list_of_orders": [{"order": "the ground state's order (spins opposed in none of the Fe–Fe pairs at 2.44 Å, all at 4.29 Å and all at 6.10 Å)", "energy_meV_per_magnetic_atom": -41}, {"order": "spins opposed in none of the Fe–Fe pairs at 2.44 Å, all at 4.29 Å and none at 6.10 Å", "energy_meV_per_magnetic_atom": -34}, {"order": "spins opposed in none of the Fe–Fe pairs at 2.44 Å, half at 4.29 Å and all at 6.10 Å", "energy_meV_per_magnetic_atom": -34}, {"order": "spins opposed in none of the Fe–Fe pairs at 2.44 Å, half at 4.29 Å and none at 6.10 Å", "energy_meV_per_magnetic_atom": -26}, {"order": "parallel spins", "energy_meV_per_magnetic_atom": 0}, {"order": "spins opposed in all of the Fe–Fe pairs at 2.44 Å, all at 4.29 Å and all at 6.10 Å", "energy_meV_per_magnetic_atom": 247}]}, "ground_state": {"method": "r²SCAN", "program": "dft", "energy_above_hull_meV_per_atom": 44}, "notes_on_the_results": {"notes": ["By their coarse meshes of k-points, the list's energies can be several meV off.", "Spins are parallel out to 2.44 Å, and opposed in all of the Fe–Fe pairs at 4.28 Å and in none at 4.88 Å. The spins form alternating (110) layers, 2.7 to 4.3 Å apart.", "This is the lowest state found from 23 collinear starts. The list's distances and energies, per Fe, are from rougher runs with fewer k-points, on the structure relaxed from parallel spins. With the two compared states relaxed and with the full k-points, this state lies 45 meV per Fe below parallel spins. The list leaves out further states, from +2.3 up."]}}